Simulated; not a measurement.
{"formula": "Sc2At3", "space_group": "C2/m", "property": "electric field gradients and quadrupole couplings", "method": {"name": "r²SCAN+rVV10", "program": "dft", "known_error": "In our tests on 74 crystals, 83 quadrupole couplings of various elements lay typically 10% from the measured ones, and within 25% four times in five, though small ones can be far off."}, "notes": ["The gradients are for atoms at rest. Vzz is the tensor's principal value of largest size. A coupling is the size of eQVzz/h, for the isotope's tabulated quadrupole moment Q (Stone, IAEA, INDC(NDS)-0833, 2021). A site's number counts its element's sites in the structure's order.", "Spin–orbit coupling is left out, which can move the gradients at and beside At. In our tests it moved some heavy elements' by next to nothing, and Bi's in Bi₂Se₃ by over half.", "We haven't compared a gradient at At1, At2 and At3 with measurement, so the known error doesn't cover it.", "The remaining notes are on the crystal's structure and ground state.", "Nearly all the compounds of At from which the hull is built are copies of like elements' compounds, so a missing competing phase is likelier than usual.", "Spin–orbit coupling, left out unless a result names it, is strong in At. In our r²SCAN tests it raised four astatides' formation energies by 0.2 eV per At atom, lowered KAtF₄'s by as much, and narrowed the astatides' gaps by up to 0.9 eV."], "caution": "Some of these results are doubtful; see the notes after them.", "structure": {"cell": {"a": 18.808, "b": 3.945, "c": 10.588, "beta": 111.23}, "sites": [["Sc", "4i", 0.0717, 0, 0.2299], ["Sc", "4i", 0.4276, 0, 1.0315], ["At", "4i", 0.0787, 0, 0.7449], ["At", "4i", 0.2009, 0, 0.1354], ["At", "4i", 0.3592, 0, 0.5498]], "relaxed_in": "r²SCAN+rVV10", "starting_structure": "a guess, made by putting other elements into another crystal's structure, with its cell estimated from like compounds, by learned potentials and a fit to DFT's volumes"}, "values": {"sites": {"Sc1": {"Vzz_1e21_V_per_m2": 2.88, "asymmetry": 0.26, "Vzz_axis": "towards a neighbouring At", "isotope": "45Sc", "quadrupole_coupling_size_MHz": 15.3, "highest_NQR_line_MHz": 3.26}, "Sc2": {"Vzz_1e21_V_per_m2": 0.95, "asymmetry": 0.85, "Vzz_axis": "along b", "isotope": "45Sc", "quadrupole_coupling_size_MHz": 5.04, "highest_NQR_line_MHz": 0.997}, "At1": {"Vzz_1e21_V_per_m2": 36.3, "asymmetry": 0.46}, "At2": {"Vzz_1e21_V_per_m2": 37.4, "asymmetry": 0.46}, "At3": {"Vzz_1e21_V_per_m2": -26.2, "asymmetry": 0.42}}}, "ground_state": {"method": "r²SCAN+rVV10", "program": "dft", "energy_above_hull_meV_per_atom": 0, "magnetic_order": "none"}, "notes_on_the_results": {"notes": ["Where the asymmetry is near 1, Vzz's sign and axis say little.", "The remaining notes are on the crystal's structure and ground state.", "The crystal's relaxation moved far from the starting structure.", "One compound that might be among its lowest competing phases, Sc₁₂At₂₅ (structure by analogy, space group P-1, with 74 atoms in its primitive cell), went uncalculated, so the energy above the hull may be too low.", "At its size, the gap in r²SCAN+rVV10 is typically 20 to 40% too narrow, by our tests, and can be under half the real one."]}, "run_times": {"this_property": ["r²SCAN+rVV10 single point with electric field gradients (10 atoms, 120 k-points): 29 s on 16 vCPUs (Intel Xeon)."]}}